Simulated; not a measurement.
{"formula": "Sr3Ga3TaSi2O14", "space_group": "P321", "property": "electric field gradients and quadrupole couplings", "method": {"name": "r²SCAN", "program": "dft", "known_error": "In our tests on 74 crystals, 83 quadrupole couplings of various elements lay typically 10% from the measured ones, and within 25% four times in five, though small ones can be far off."}, "notes": ["The gradients are for atoms at rest. Vzz is the tensor's principal value of largest size. A coupling is the size of eQVzz/h, for the isotope's tabulated quadrupole moment Q (Stone, IAEA, INDC(NDS)-0833, 2021). A site's number counts its element's sites in the structure's order.", "Spin–orbit coupling is left out, which can move the gradients at and beside Ta. In our tests it moved some heavy elements' by next to nothing, and Bi's in Bi₂Se₃ by over half.", "The remaining notes are on the crystal's structure and ground state.", "In a wide-gap oxide of Ti, V, Nb, Ta, Mo or W, the gap in r²SCAN is typically 0 to 15% below the measured edge of absorption, by our tests."], "values": {"sites": {"Sr": {"Vzz_1e21_V_per_m2": 2.73, "asymmetry": 0.53, "isotope": "87Sr", "quadrupole_coupling_size_MHz": 20.2, "highest_NQR_line_MHz": 3.28}, "Ga": {"Vzz_1e21_V_per_m2": -6.11, "asymmetry": 0.01, "Vzz_axis": "at 26° to its shortest bond (to O)", "isotope": "69Ga", "quadrupole_coupling_size_MHz": 25.3, "highest_NQR_line_MHz": 12.6}, "Ta": {"Vzz_1e21_V_per_m2": -11.2, "asymmetry": 0.0, "isotope": "181Ta", "quadrupole_coupling_size_MHz": 858, "highest_NQR_line_MHz": 184}, "Si": {"Vzz_1e21_V_per_m2": -2.65, "asymmetry": 0.0}, "O1": {"Vzz_1e21_V_per_m2": 3.59, "asymmetry": 0.0, "isotope": "17O", "quadrupole_coupling_size_MHz": 2.22, "highest_NQR_line_MHz": 0.667}, "O2": {"Vzz_1e21_V_per_m2": 6.1, "asymmetry": 0.08, "isotope": "17O", "quadrupole_coupling_size_MHz": 3.78, "highest_NQR_line_MHz": 1.13}, "O3": {"Vzz_1e21_V_per_m2": 6.42, "asymmetry": 0.42, "isotope": "17O", "quadrupole_coupling_size_MHz": 3.97, "highest_NQR_line_MHz": 1.15}}}, "structure": {"cell": {"a": 8.305, "c": 5.079}, "sites": [["Sr", "3e", 0.4282, 0, 0], ["Ga", "3f", 0.7457, 0, 0.5], ["Ta", "1a", 0, 0, 0], ["Si", "2d", "1/3", "2/3", 0.5357], ["O", "2d", "1/3", "2/3", 0.2214], ["O", "6g", 0.0949, 0.2218, 0.2311], ["O", "6g", 0.167, 0.6927, 0.6692]], "relaxed_in": "r²SCAN", "starting_structure": "a measured one from the Crystallography Open Database"}, "ground_state": {"method": "r²SCAN", "program": "dft", "energy_above_hull_meV_per_atom": 0, "magnetic_order": "none"}, "notes_on_the_results": {"notes": ["By Löwdin's projections, Ga's p orbital along the axis of Vzz holds 0.44 electrons, and the two across it 0.41 each on average. These counts move charge from anions to cations, so they compare only between sites with like neighbours, and to about 0.03 electron. So small an imbalance says little about the gradient."]}, "run_times": {"this_property": ["r²SCAN single point with electric field gradients (23 atoms, 180 k-points): 22 s on 4 vCPUs (AMD EPYC).", "r²SCAN single point (23 atoms, 180 k-points): 32 s on 4 vCPUs (AMD EPYC).", "Together these used 3.6 vCPU-minutes."]}}